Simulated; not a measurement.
{"formula": "Ca2Ni3RuGe4", "space_group": "P-4m2", "property": "Bader charges", "method": {"name": "r²SCAN, with Bader's analysis of the density", "program": "our DFT code", "known_error": "In our tests on over 100 crystals, our DFT code's and VASP's mean charges of an element differed by 0.01 e in the median, and by about 0.3 e at most, in perchlorates, where our DFT code's match a calculation with all the electrons."}, "notes": ["Sites are numbered by element in the order of the structure's list, and are given only where an element's atoms differ by 0.05 e or more.", "A Bader charge is not an oxidation state: in a salt it's usually smaller, and in an alloy it also counts how the atoms share the space.", "Our own script averages the atoms' charges, and gives any maximum of the density on a bond between two like atoms of a non-metal or metalloid to those atoms.", "Electrons between the atoms, as in an electride, count as an atom's unless the density has a maximum there."], "values": {"mean_charges_e": {"Ca": 1.4, "Ni": -0.43, "Ru": -0.55, "Ge": -0.24}, "charges_of_unlike_sites_e": {"Ni1": -0.23, "Ni2": -0.53, "Ge1": -0.18, "Ge2": -0.18, "Ge3": -0.3}, "mean_basin_volumes_Å3": {"Ca": 12.9, "Ni": 15.3, "Ru": 19.6, "Ge": 18.2}}, "structure": {"cell": {"a": 4.052, "c": 9.998}, "sites": [["Ca", "2g", 0, 0.5, 0.2554], ["Ni", "1a", 0, 0, 0], ["Ni", "2g", 0, 0.5, 0.6265], ["Ru", "1b", 0.5, 0.5, 0], ["Ge", "1c", 0.5, 0.5, 0.5], ["Ge", "1d", 0, 0, 0.5], ["Ge", "2g", 0, 0.5, 0.8673]], "relaxed_in": "r²SCAN", "starting_structure": "a calculated one from the Alexandria database"}, "ground_state": {"method": "r²SCAN", "program": "our DFT code", "energy_above_hull_meV_per_atom": 14, "magnetic_order": "none"}, "run_times": {"this_property": ["Our DFT code, r²SCAN single point with Bader charges (10 atoms, 576 k-points): 57 s on 4 vCPUs (AMD EPYC)."]}}